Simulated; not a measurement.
{"formula": "ZnIn7", "space_group": "Fm-3m", "property": "optical response and colour of a metal", "method": {"name": "r²SCAN", "program": "dft", "known_error": "In our tests on 21 metals, its reflectance near 633 nm missed the measured one by 4 percentage points in the median, but by 19 to 28 in copper, TiN and AuAl₂, and in an earlier test by 38 in VN."}, "notes": ["The spectrum is that of independent particles, without local fields or spin–orbit coupling. The free electrons' damping isn't calculated, but taken as 0.1 eV. The transitions between bands are smeared by 0.1 eV, and their lifetimes, which would smooth peaks and dips, are left out.", "A reflectance is a flat surface's at normal incidence, and the colour is that of its mirror reflection in daylight. They and ε are means over polarisations. The film is free-standing and has that mean ε, and the sunlight is AM1.5G. The sphere is far smaller than the wavelength, and a value for a range is a mean over photon energy.", "The lowest plasmon is taken as the first energy at which ε₁ rises through zero with an ε₂ under 2, or under 5 if that zero is sharp. The strongest peak of energy loss can lie far higher. Over 8 eV ε₁ often grazes zero, so the plasmon can be many eV wide, and another zero could have counted. Its energy hasn't been tested against measurement."], "structure": {"cell": {"a": 9.283}, "sites": [["Zn", "4a", 0, 0, 0], ["In", "4b", 0.5, 0.5, 0.5], ["In", "24d", 0, 0.25, 0.25]], "relaxed_in": "r²SCAN", "starting_structure": "a calculated one from the Alexandria database"}, "values": {"unscreened_plasma_energy_of_free_electrons_eV": 9.47, "lowest_plasmon_eV": 11.07, "interband_onset_eV": null, "reflectance_percent": {"450 nm": 91, "550 nm": 91, "633 nm": 90, "650 nm": 90}, "permittivity_at_633_nm": {"ε1": -44, "ε2": 17}, "interband_ε2": {"0.5 eV": 118, "0.75 eV": 57, "1 eV": 37, "1.25 eV": 39, "1.5 eV": 37, "2 eV": 14, "3 eV": 3.6, "5 eV": 0.78}, "plasmonic_quality_−ε1/ε2_at_633_nm": 2.6, "colour_CIELAB": {"L*": 96, "a*": 0, "b*": 0, "C*": 0}, "sunlight_absorbed_by_an_opaque_piece_percent": 9, "daylight_through_a_10_nm_film_percent": 14, "absorption_of_a_small_sphere_in_water_um2_per_um3": {"400 to 700 nm": 3.1, "700 to 1350 nm": 0.96}, "mean_interband_ε2_from_800_to_2500_nm": 51}, "ground_state": {"method": "r²SCAN", "program": "dft", "energy_above_hull_meV_per_atom": 76, "magnetic_order": "none"}, "notes_on_the_results": {"notes": ["With the transitions between bands, the lowest plasmon lies at 11.07 eV, where the mean ε₁ rises through zero and ε₂, with the free electrons' part, is 0.11.", "The mean ε₂ of the transitions between bands is already over 1 at 0.3 eV, the lowest energy that is looked at, so no onset is given. But it falls under 1 higher up. Counting only energies below 5 eV, it stays there longest from 4.60 eV, and that stretch lasts up to 20 eV, as far as is looked. A clear window, in which it stays under 1 just above the plasmon, is looked for only where the plasmon lies under 5 eV.", "The absorption of a small sphere of it in water has no strong, clear peak between 0.5 and 5 eV, but rises to 67 μm² per μm³ by 5 eV. The sphere's plasmon needs ε₁ near −3.5 and a small ε₂."]}, "run_times": {"this_property": ["r²SCAN single point with independent-particle optics (8 atoms, 7×7×7 k-mesh, 111 bands, k·p interpolation between the k-points): 23 s on 4 vCPUs (AMD EPYC)."]}}